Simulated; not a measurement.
{"formula": "Ba2CoRuO6", "space_group": "C2/m", "property": "surface energy and band edges", "of": {"face": "(2 0 -1)", "terminations": ["half a plane of Co, with Ba at 0.66 Å beneath it as cut", "half a plane of Co, with Ba at 0.66 Å beneath it as cut"]}, "method": {"name": "r²SCAN+U (U = 2.3 eV on Co) on a slab", "program": "dft"}, "notes": ["The cut leaves half of one plane on each side, and a face that ends in a whole plane can have very different values.", "The cut breaks 25.4 Ba–O (2.84 to 2.98 Å) and 5.5 Co–O (1.87 to 2.10 Å) bonds per nm², for the two new faces together.", "The slab's two sides end in the same planes, but their atoms may lie differently, so its energy and stress are their means, and any pair of numbers has one for each.", "In the slab, the orbitals that have a U started from the crystal's own filling. The free atoms were slightly shaken. The outer ions' other fillings weren't searched, and one may lie lower.", "The slab is bare and stoichiometric. A learned potential (PET-OMat) chose its cut and starting positions, from which r²SCAN+U relaxed it.", "The remaining notes are on the crystal's structure and ground state.", "r²SCAN+U can choose the wrong magnetic order, or give one to a crystal that really has none.", "With a U, an order of the d orbitals can distort a crystal far more than it really does."], "caution": "Some of these results are doubtful; see the notes after them.", "structure": {"cell": {"a": 9.806, "b": 5.789, "c": 10.046, "beta": 110.58}, "sites": [["Ba", "4i", 0.1262, 0, 0.3892], ["Ba", "4i", 0.2915, 0, 0.8604], ["Co", "2a", 0, 0, 0], ["Co", "2d", 0, 0.5, 0.5], ["Ru", "4i", 0.4041, 0, 0.2301], ["O", "4i", 0.1944, 0, 0.1229], ["O", "4i", 0.3969, 0, 0.6305], ["O", "8j", 0.0536, 0.2588, 0.88], ["O", "8j", 0.1218, 0.2772, 0.6292]], "relaxed_in": "r²SCAN+U (U = 2.3 eV on Co)", "starting_structure": "a guess, made by putting other elements into another crystal's structure, and relaxing or resizing it with learned potentials", "slab": {"atoms": 120, "thickness_A": 14.6, "surface_cell": {"a": 5.79, "b": 19.01, "gamma": 90.0}}}, "values": {"mean_surface_energy_J_per_m2": null, "ionisation_energy_eV": null, "electron_affinity_eV": null}, "ground_state": {"method": "r²SCAN+U", "program": "dft", "energy_above_hull_meV_per_atom": 0, "magnetic_order": "antiferromagnetic", "kind_of_order_is_decided_in_this_method": false}, "notes_on_the_results": {"notes": ["The slab, or the cell that it's set against, may not have kept the crystal's state of spins and orbitals, since the slab has under a quarter of that cell's gap. So its figures are unreliable, and none is given as a value.", "The remaining notes are on the crystal's structure and ground state.", "The crystal's relaxation began in space group R-3m with 20 atoms in the primitive cell, and didn't keep that symmetry.", "The magnetic order is undecided, since the states that were compared may fill their orbitals differently.", "Against the structure on which the magnetic orders were first compared, the lowest one's relaxation strains the crystal by up to 2.3% and shifts atoms by up to 0.18 Å.", "The crystal has moments on Ru, which has no U, and in our tests on such compounds the gap in r²SCAN+U was typically a third of HSE06's.", "The ground state leaves out spin–orbit coupling, which is strong on Ru, and can change or remove the moments, and with them the order and any gap."], "on_the_method": {"known_error": "None applies, since it gives no value."}}, "run_times": {"this_property": ["The learned potential PET-OMat, first guess at the structure, which DFT may not use (40 atoms): 10 s on 4 vCPUs (Intel Xeon).", "The learned potential PET-OMat, screening and relaxations of candidate slabs, 5 runs: from 8 s (at most 96 atoms) to 14 min (at most 200 atoms, 11 faces) on 16 vCPUs, summing to 22 min.", "r²SCAN+U single point, 11 runs (spin-polarised): from 27 s (40 atoms, 60 k-points) to 1.7 h (200 atoms, 9 k-points, cell with vacuum) on 16 vCPUs (Intel Xeon), summing to 2.7 h.", "r²SCAN+U single point, 3 runs (spin-polarised, cell with vacuum): from 9.7 min (120 atoms, 30 k-points) to 55 min (200 atoms, 30 k-points) on 32 vCPUs, summing to 81 min.", "r²SCAN+U relaxation in a fixed cell, 7 runs (spin-polarised): from 3.0 min (40 atoms, 60 k-points, 6 steps) to 52 min (120 atoms, 8 k-points, cell with vacuum, 12 steps) on 16 vCPUs (Intel Xeon), summing to 2.0 h.", "r²SCAN+U relaxation in a fixed cell, 2 runs (spin-polarised, cell with vacuum): 16 min (200 atoms, 6 k-points, 7 steps) and 20 min (120 atoms, 14 k-points, 8 steps) on 32 vCPUs (Intel Xeon).", "r²SCAN+U single point with band energies, 3 runs (spin-polarised): from 9 s (40 atoms, 18 k-points, bands at 1 k-point) to 41 min (200 atoms, 9 k-points, bands at 14 k-points, cell with vacuum) on 16 vCPUs, summing to 41 min.", "HSE06 single point with band energies (40 atoms, 18 k-points, bands at 3 k-points, spin-polarised): 1.7 min on 32 vCPUs (Intel Xeon).", "HSE06 single point, with its SCF unconverged (120 atoms, 4 k-points, spin-polarised, cell with vacuum): 43 min on 32 vCPUs (AMD EPYC).", "HSE06 single point (120 atoms, 4 k-points, spin-polarised, cell with vacuum): 3.9 h on 32 vCPUs (AMD EPYC).", "r²SCAN+U single point, with its SCF unconverged, 2 runs (120 atoms, 15 k-points, spin-polarised, cell with vacuum): 75 min to 3.3 h each on 32 vCPUs.", "r²SCAN+U single point, out of memory, 2 runs (spin-polarised, cell with vacuum): 7 s (120 atoms, 15 k-points) and 25 s (200 atoms, 30 k-points) on 32 vCPUs.", "Together these used 449 vCPU-hours.", "These runs were for 6 cuts of its faces together."]}}